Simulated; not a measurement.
{"material": "amorphous B₀.₆Lu₀.₄O₁.₀₉N₀.₂₇ on SiGe", "family": "amorphous insulators on silicon, germanium and other cubic channels", "design": {"channel": "SiGe", "host": "B", "guest": "Lu", "share": 0.4, "nitrogen": 0.2}, "what": "one periodic stack of amorphous B₀.₆Lu₀.₄O₁.₀₉N₀.₂₇ and SiGe(001), with two interfaces", "formula": "Lu24B36Ge44N20O76Si44", "method": "A stack is periodic, with two abrupt interfaces on SiGe(001), and has no native oxide, interlayer, hydrogen or fixed charge. The insulator has just enough extra anions to take the electrons of the faces' cut bonds. The channel is an unstrained, ordered cell of eight atoms, and not a random alloy. The insulator was melted and quenched between the faces by the learned potential PET-MAD, with every mass set to 25 u, under restraints that keep the channel whole, its back bonds free of anions, the anions apart and the film unpolarised. Then r²SCAN relaxed it for up to about eight steps at one k-point, with the channel's inner planes held, and lined up the two sides by the potentials at their atoms. The insulator's edges are medians over 6 cells of the glass alone, which PET-MAD quenched and r²SCAN relaxed. They are from PBE0 with 1/ε∞ of exact exchange, in one snapshot of PET-MAD's zero-point and 300 K vibrations. The channel's edges are HSE06's at r²SCAN's lattice, with the valence edge raised as spin–orbit coupling raises r²SCAN's. The code is our DFT code, but for the channel's lattice and spin–orbit shift and the glass's ε∞, which are VASP's.", "check_against_measurements": {"summary": "This method failed its check, against internal photoemission from one group on 12 channels and photoemission from seven groups on silicon. Between channels, a change in the insulator's conduction edge over the channel's valence edge was 0.68 eV off (root mean square), where 0.5 was allowed and predicting no change gives 0.70. A change of insulator was 0.69 eV off for electrons, against 0.64, and 0.87 for holes, against 0.92. Without silica, both were about twice as far off as predicting no change. Against internal photoemission, the conduction edges of insulators other than silica lay 0.5 eV too low on silicon, on average, and 0.5 eV too high on germanium. Barriers for holes were 0.7 eV too high on average, and Al₂O₃'s and HfO₂'s on silicon 0.9 to 2.3 eV too high. Nine of the alloy channels weren't compared, SiGe among them. The channel's gap, which the barrier for electrons subtracts, is unchecked, as are the density, the permittivity and the bonds.", "properties": {}}, "caveats": ["The potential feels no long-range field, and it sets where the ions near the interface end up, and so the interface's dipole. Melting eight pairs again in r²SCAN moved their mean barriers by up to 0.7 eV, and the standard errors leave that out.", "A stack has a gap if r²SCAN gives it over 0.3 eV at its one k-point. The others are averaged in, and the mean is unsound if they are the majority.", "By our own rule, a cell is partly crystallised if its cations' strongest Bragg peak is over half a perfect crystal's. Glassy ones have 0.15 to 0.4 of it, and some lie between.", "The hybrid's gaps of these glasses can miss those of real films by about 2 eV either way. Silica's is 9.9 eV against a measured 8.9 (Afanas'ev and Stesmans, 2000)."], "this_stack": {"electron_barrier_ev": null, "hole_barrier_ev": null, "r2scan_gap_at_one_k_point_ev": 0.072}, "mean_of_all_stacks": {"electron_barrier_ev": null, "hole_barrier_ev": null, "percent_with_a_gap": 40.0}, "partly_crystallised": false, "strongest_bragg_peak_of_the_cations": 0.11, "mean_atom_of_the_channel_faces": {"bonds_to_insulator_anions": 1.938, "bonds_to_insulator_cations": 0.062, "bonds_along_the_face": 0.0, "share_with_under_four_bonds": 0.062}, "largest_force_left_ev_angstrom": 0.136, "quench_ps": 14.1, "structure_from_learned_potential": {"lattice_angstrom": [[11.106, 0.0, 0.0], [0.0, 11.106, 0.0], [0.0, 0.0, 31.941]], "sites_fractional": [["Si", 0.9937, 0.0019, 0.4293], ["Ge", 0.2148, 0.2086, 0.4248], ["Si", 0.011, 0.5269, 0.4426], ["Ge", 0.2108, 0.7333, 0.4309], ["Si", 0.5239, 0.0224, 0.4432], ["Ge", 0.6993, 0.2475, 0.4428], ["Si", 0.4565, 0.5052, 0.4449], ["Ge", 0.8053, 0.7979, 0.433], ["Si", 0.1114, 0.3828, 0.3952], ["Ge", 0.3837, 0.1084, 0.3906], ["Si", 0.1123, 0.8786, 0.3855], ["Ge", 0.3704, 0.6291, 0.3926], ["Si", 0.5966, 0.3907, 0.3981], ["Ge", 0.862, 0.1374, 0.3949], ["Si", 0.6316, 0.8871, 0.3962], ["Ge", 0.8828, 0.6257, 0.3919], ["Si", 0.9978, 0.2529, 0.3502], ["Ge", 0.2475, 0.9972, 0.3458], ["Si", 0.9995, 0.7456, 0.3454], ["Ge", 0.2446, 0.4982, 0.3493], ["Si", 0.5004, 0.2509, 0.35], ["Ge", 0.7458, 0.006, 0.3482], ["Si", 0.5063, 0.7549, 0.3515], ["Ge", 0.74, 0.5014, 0.3518], ["Si", 0.1223, 0.125, 0.3042], ["Ge", 0.3778, 0.375, 0.3042], ["Si", 0.1223, 0.625, 0.3042], ["Ge", 0.3778, 0.875, 0.3042], ["Si", 0.6223, 0.125, 0.3042], ["Ge", 0.8778, 0.375, 0.3042], ["Si", 0.6223, 0.625, 0.3042], ["Ge", 0.8778, 0.875, 0.3042], ["Si", 0.0027, 0.0, 0.2608], ["Ge", 0.2472, 0.25, 0.2608], ["Si", 0.0027, 0.5, 0.2608], ["Ge", 0.2472, 0.75, 0.2608], ["Si", 0.5027, 0.0, 0.2608], ["Ge", 0.7472, 0.25, 0.2608], ["Si", 0.5027, 0.5, 0.2608], ["Ge", 0.7472, 0.75, 0.2608], ["Si", 0.1223, 0.375, 0.2173], ["Ge", 0.3778, 0.125, 0.2173], ["Si", 0.1223, 0.875, 0.2173], ["Ge", 0.3778, 0.625, 0.2173], ["Si", 0.6223, 0.375, 0.2173], ["Ge", 0.8778, 0.125, 0.2173], ["Si", 0.6223, 0.875, 0.2173], ["Ge", 0.8778, 0.625, 0.2173], ["Si", 0.0027, 0.25, 0.1739], ["Ge", 0.2472, 0.0, 0.1739], ["Si", 0.0027, 0.75, 0.1739], ["Ge", 0.2472, 0.5, 0.1739], ["Si", 0.5027, 0.25, 0.1739], ["Ge", 0.7472, 0.0, 0.1739], ["Si", 0.5027, 0.75, 0.1739], ["Ge", 0.7472, 0.5, 0.1739], ["Si", 0.1223, 0.125, 0.1304], ["Ge", 0.3778, 0.375, 0.1304], ["Si", 0.1223, 0.625, 0.1304], ["Ge", 0.3778, 0.875, 0.1304], ["Si", 0.6223, 0.125, 0.1304], ["Ge", 0.8778, 0.375, 0.1304], ["Si", 0.6223, 0.625, 0.1304], ["Ge", 0.8778, 0.875, 0.1304], ["Si", 0.0026, 0.9998, 0.0848], ["Ge", 0.2483, 0.2484, 0.0874], ["Si", 0.003, 0.4984, 0.0877], ["Ge", 0.2538, 0.7426, 0.088], ["Si", 0.5023, 0.0035, 0.0886], ["Ge", 0.7504, 0.2498, 0.0854], ["Si", 0.5071, 0.4973, 0.0857], ["Ge", 0.7521, 0.7476, 0.087], ["Si", 0.1189, 0.3683, 0.0459], ["Ge", 0.3857, 0.1328, 0.0441], ["Si", 0.1328, 0.8688, 0.0454], ["Ge", 0.3879, 0.6249, 0.0427], ["Si", 0.63, 0.3779, 0.0407], ["Ge", 0.8753, 0.1251, 0.0397], ["Si", 0.6314, 0.8845, 0.0485], ["Ge", 0.8887, 0.6284, 0.0436], ["Si", 0.0262, 0.2288, 0.9975], ["Ge", 0.2817, 0.976, 0.0047], ["Si", 0.0427, 0.7238, 0.001], ["Ge", 0.243, 0.5007, 0.0045], ["Si", 0.5274, 0.2313, 0.9988], ["Ge", 0.7384, 0.0041, 0.995], ["Si", 0.5023, 0.7748, 0.0048], ["Ge", 0.7622, 0.5082, 0.9971], ["N", 0.1675, 0.8922, 0.5555], ["Lu", 0.7995, 0.7069, 0.7924], ["Lu", 0.059, 0.8049, 0.5016], ["O", 0.1251, 0.1002, 0.5301], ["B", 0.902, 0.8131, 0.709], ["B", 0.6257, 0.7703, 0.8678], ["Lu", 0.8275, 0.403, 0.8085], ["O", 0.3273, 0.7862, 0.6812], ["B", 0.6365, 0.2632, 0.8274], ["Lu", 0.8573, 0.4244, 0.537], ["O", 0.6222, 0.3028, 0.7862], ["O", 0.2201, 0.9753, 0.9526], ["O", 0.5239, 0.8322, 0.8767], ["O", 0.6003, 0.111, 0.9829], ["O", 0.4637, 0.984, 0.6449], ["O", 0.478, 0.7669, 0.5755], ["N", 0.2802, 0.4252, 0.9576], ["N", 0.8656, 0.7056, 0.7235], ["O", 0.8661, 0.9179, 0.8166], ["Lu", 0.3062, 0.3149, 0.7198], ["O", 0.9917, 0.7725, 0.9555], ["N", 0.1021, 0.0961, 0.4516], ["B", 0.157, 0.125, 0.4901], ["B", 0.1079, 0.0295, 0.9561], ["N", 0.6156, 0.2299, 0.6435], ["Lu", 0.6442, 0.5148, 0.7157], ["B", 0.9436, 0.6707, 0.5664], ["Lu", 0.8253, 0.257, 0.6371], ["N", 0.0054, 0.9953, 0.9328], ["B", 0.2419, 0.6324, 0.8633], ["O", 0.5957, 0.626, 0.6103], ["O", 0.6952, 0.8857, 0.6357], ["Lu", 0.8805, 0.0354, 0.8746], ["O", 0.1435, 0.5595, 0.8716], ["O", 0.5617, 0.168, 0.8381], ["N", 0.5778, 0.7513, 0.9608], ["N", 0.3982, 0.3279, 0.7929], ["O", 0.0643, 0.7086, 0.5684], ["N", 0.6492, 0.6712, 0.5378], ["Lu", 0.1069, 0.5761, 0.6231], ["N", 0.7317, 0.728, 0.4784], ["B", 0.1983, 0.0237, 0.5616], ["O", 0.3919, 0.1457, 0.7073], ["B", 0.574, 0.0959, 0.8736], ["O", 0.4125, 0.8866, 0.9871], ["O", 0.5384, 0.6017, 0.473], ["O", 0.9401, 0.4604, 0.48], ["N", 0.3554, 0.4389, 0.4761], ["O", 0.1925, 0.8976, 0.7635], ["O", 0.8997, 0.5972, 0.8329], ["O", 0.0163, 0.7962, 0.7877], ["B", 0.1338, 0.8121, 0.5877], ["O", 0.159, 0.2502, 0.8549], ["O", 0.9187, 0.5643, 0.5826], ["B", 0.8023, 0.9373, 0.6231], ["O", 0.1812, 0.4039, 0.5289], ["O", 0.4271, 0.7899, 0.7631], ["Lu", 0.1126, 0.2678, 0.5773], ["B", 0.949, 0.6092, 0.712], ["O", 0.1126, 0.1082, 0.9912], ["O", 0.9503, 0.1933, 0.8507], ["N", 0.7476, 0.5939, 0.9498], ["O", 0.9043, 0.8831, 0.6105], ["O", 0.5111, 0.3819, 0.7303], ["O", 0.3492, 0.632, 0.8819], ["B", 0.5702, 0.6871, 0.5727], ["B", 0.1828, 0.9843, 0.7964], ["O", 0.6903, 0.3653, 0.5126], ["O", 0.0803, 0.3531, 0.7069], ["B", 0.6614, 0.5179, 0.6148], ["O", 0.7047, 0.4879, 0.6521], ["N", 0.5612, 0.9001, 0.7161], ["O", 0.7068, 0.7385, 0.899], ["B", 0.8297, 0.2522, 0.7271], ["B", 0.5124, 0.3347, 0.7701], ["O", 0.3457, 0.315, 0.8991], ["N", 0.923, 0.8959, 0.4598], ["N", 0.1563, 0.7952, 0.6302], ["Lu", 0.3459, 0.1959, 0.846], ["O", 0.9173, 0.2866, 0.575], ["Lu", 0.3655, 0.9664, 0.7242], ["B", 0.2344, 0.8472, 0.6602], ["B", 0.6699, 0.6893, 0.9405], ["Lu", 0.331, 0.6318, 0.7303], ["O", 0.7702, 0.1685, 0.7061], ["O", 0.8658, 0.2648, 0.7661], ["O", 0.9429, 0.9157, 0.7016], ["O", 0.0879, 0.3851, 0.6305], ["O", 0.0076, 0.1978, 0.6552], ["O", 0.6812, 0.4426, 0.5801], ["B", 0.9399, 0.3846, 0.9483], ["O", 0.1516, 0.6906, 0.7462], ["O", 0.6789, 0.0455, 0.8882], ["O", 0.7151, 0.3149, 0.8523], ["B", 0.5212, 0.7926, 0.7328], ["B", 0.6186, 0.3775, 0.5468], ["Lu", 0.0241, 0.0024, 0.6451], ["O", 0.7304, 0.5384, 0.7719], ["O", 0.8538, 0.3851, 0.9799], ["B", 0.6264, 0.6622, 0.492], ["Lu", 0.6376, 0.0518, 0.6751], ["N", 0.4411, 0.3847, 0.6275], ["O", 0.9655, 0.5098, 0.7418], ["B", 0.369, 0.3503, 0.9394], ["O", 0.6379, 0.7265, 0.8283], ["O", 0.0726, 0.985, 0.817], ["Lu", 0.3618, 0.8625, 0.5291], ["N", 0.0973, 0.6428, 0.4603], ["B", 0.9814, 0.9039, 0.8072], ["O", 0.8759, 0.7371, 0.5379], ["B", 0.3528, 0.4765, 0.6424], ["Lu", 0.152, 0.3889, 0.9061], ["Lu", 0.8916, 0.6413, 0.9004], ["O", 0.3331, 0.4863, 0.6853], ["O", 0.2598, 0.1975, 0.4831], ["O", 0.8121, 0.0607, 0.6331], ["O", 0.2422, 0.4683, 0.7699], ["O", 0.2188, 0.9666, 0.6741], ["Lu", 0.5223, 0.8066, 0.6488], ["O", 0.3314, 0.0376, 0.5545], ["Lu", 0.4287, 0.7159, 0.8285], ["B", 0.9819, 0.8717, 0.9265], ["O", 0.0201, 0.3815, 0.8235], ["B", 0.4191, 0.3294, 0.5845], ["O", 0.2475, 0.8142, 0.4789], ["O", 0.8651, 0.3595, 0.7001], ["O", 0.4646, 0.0742, 0.8918], ["O", 0.1366, 0.6185, 0.9887], ["B", 0.355, 0.451, 0.7885], ["N", 0.5827, 0.1517, 0.4644], ["O", 0.2791, 0.052, 0.8027], ["O", 0.2282, 0.6987, 0.8258], ["B", 0.7616, 0.721, 0.5215], ["O", 0.4697, 0.3023, 0.9599], ["O", 0.2151, 0.2447, 0.6662], ["N", 0.0238, 0.2882, 0.9496], ["O", 0.9617, 0.4728, 0.9196], ["B", 0.0416, 0.2677, 0.8408], ["O", 0.0069, 0.6002, 0.6765], ["O", 0.9303, 0.8355, 0.8902], ["B", 0.265, 0.4246, 0.5024], ["B", 0.1236, 0.7934, 0.7647], ["O", 0.4237, 0.5536, 0.7903], ["N", 0.5045, 0.3251, 0.5521], ["Lu", 0.3307, 0.1173, 0.6366], ["Lu", 0.4304, 0.1727, 0.5155], ["O", 0.5367, 0.6771, 0.7121], ["B", 0.0959, 0.2922, 0.6634], ["Lu", 0.5477, 0.9412, 0.9331], ["O", 0.1606, 0.0777, 0.6009], ["O", 0.3198, 0.2573, 0.5815], ["B", 0.5345, 0.312, 0.6403], ["B", 0.9744, 0.4039, 0.7164], ["O", 0.2937, 0.5443, 0.6153], ["Lu", 0.0886, 0.5592, 0.8042], ["O", 0.4571, 0.972, 0.4856]]}, "structure_after_r2scan": {"lattice_angstrom": [[11.106, 0.0, 0.0], [0.0, 11.106, 0.0], [0.0, 0.0, 31.941]], "sites_fractional": [["Si", 0.9938, 0.9998, 0.4277], ["Ge", 0.2182, 0.2066, 0.4242], ["Si", 0.0128, 0.5236, 0.4402], ["Ge", 0.2096, 0.7328, 0.4281], ["Si", 0.5265, 0.0122, 0.4405], ["Ge", 0.6886, 0.2502, 0.4473], ["Si", 0.452, 0.508, 0.4422], ["Ge", 0.8071, 0.798, 0.4326], ["Si", 0.1152, 0.3802, 0.3946], ["Ge", 0.3846, 0.1063, 0.3901], ["Si", 0.1117, 0.8775, 0.3835], ["Ge", 0.3691, 0.6311, 0.3898], ["Si", 0.5945, 0.3881, 0.3982], ["Ge", 0.8602, 0.1421, 0.3965], ["Si", 0.636, 0.8838, 0.394], ["Ge", 0.8808, 0.6245, 0.3913], ["Si", 0.9971, 0.2527, 0.3503], ["Ge", 0.2472, 0.9968, 0.3452], ["Si", 0.9974, 0.7438, 0.3449], ["Ge", 0.2439, 0.4974, 0.3483], ["Si", 0.5004, 0.2491, 0.3498], ["Ge", 0.7488, 0.0093, 0.3483], ["Si", 0.5071, 0.7549, 0.3501], ["Ge", 0.7385, 0.4995, 0.3516], ["Si", 0.1223, 0.125, 0.3042], ["Ge", 0.3778, 0.375, 0.3042], ["Si", 0.1223, 0.625, 0.3042], ["Ge", 0.3778, 0.875, 0.3042], ["Si", 0.6223, 0.125, 0.3042], ["Ge", 0.8778, 0.375, 0.3042], ["Si", 0.6223, 0.625, 0.3042], ["Ge", 0.8778, 0.875, 0.3042], ["Si", 0.0027, 0.0, 0.2608], ["Ge", 0.2472, 0.25, 0.2608], ["Si", 0.0027, 0.5, 0.2608], ["Ge", 0.2472, 0.75, 0.2608], ["Si", 0.5027, 0.0, 0.2608], ["Ge", 0.7472, 0.25, 0.2608], ["Si", 0.5027, 0.5, 0.2608], ["Ge", 0.7472, 0.75, 0.2608], ["Si", 0.1223, 0.375, 0.2173], ["Ge", 0.3778, 0.125, 0.2173], ["Si", 0.1223, 0.875, 0.2173], ["Ge", 0.3778, 0.625, 0.2173], ["Si", 0.6223, 0.375, 0.2173], ["Ge", 0.8778, 0.125, 0.2173], ["Si", 0.6223, 0.875, 0.2173], ["Ge", 0.8778, 0.625, 0.2173], ["Si", 0.0027, 0.25, 0.1739], ["Ge", 0.2472, 0.0, 0.1739], ["Si", 0.0027, 0.75, 0.1739], ["Ge", 0.2472, 0.5, 0.1739], ["Si", 0.5027, 0.25, 0.1739], ["Ge", 0.7472, 0.0, 0.1739], ["Si", 0.5027, 0.75, 0.1739], ["Ge", 0.7472, 0.5, 0.1739], ["Si", 0.1223, 0.125, 0.1304], ["Ge", 0.3778, 0.375, 0.1304], ["Si", 0.1223, 0.625, 0.1304], ["Ge", 0.3778, 0.875, 0.1304], ["Si", 0.6223, 0.125, 0.1304], ["Ge", 0.8778, 0.375, 0.1304], ["Si", 0.6223, 0.625, 0.1304], ["Ge", 0.8778, 0.875, 0.1304], ["Si", 0.0028, 0.9981, 0.0848], ["Ge", 0.2485, 0.2476, 0.087], ["Si", 0.0035, 0.4964, 0.087], ["Ge", 0.2536, 0.7412, 0.0874], ["Si", 0.5009, 0.0045, 0.0882], ["Ge", 0.7483, 0.2512, 0.0858], ["Si", 0.5062, 0.4974, 0.0856], ["Ge", 0.7535, 0.7469, 0.0871], ["Si", 0.1178, 0.3637, 0.0442], ["Ge", 0.3825, 0.1289, 0.0421], ["Si", 0.1305, 0.8648, 0.0441], ["Ge", 0.3836, 0.6195, 0.0411], ["Si", 0.6284, 0.3767, 0.04], ["Ge", 0.8768, 0.1267, 0.0404], ["Si", 0.6226, 0.8753, 0.0487], ["Ge", 0.8867, 0.6253, 0.0425], ["Si", 0.0247, 0.2222, 0.9965], ["Ge", 0.2801, 0.969, 0.0031], ["Si", 0.0422, 0.7168, 0.0], ["Ge", 0.2416, 0.4928, 0.0023], ["Si", 0.5264, 0.2303, 0.9986], ["Ge", 0.7288, 0.0088, 0.0005], ["Si", 0.4988, 0.7676, 0.0032], ["Ge", 0.7626, 0.5026, 0.9961], ["N", 0.1806, 0.8632, 0.5545], ["Lu", 0.8191, 0.6963, 0.7893], ["Lu", 0.0631, 0.7967, 0.5013], ["O", 0.1351, 0.0625, 0.5252], ["B", 0.9306, 0.7912, 0.7064], ["B", 0.6312, 0.758, 0.8643], ["Lu", 0.8293, 0.3964, 0.8082], ["O", 0.3432, 0.7572, 0.6775], ["B", 0.6464, 0.2869, 0.8431], ["Lu", 0.8701, 0.4015, 0.5347], ["O", 0.6234, 0.3431, 0.8047], ["O", 0.2171, 0.9706, 0.9507], ["O", 0.5225, 0.8109, 0.8711], ["O", 0.6038, 0.1112, 0.9824], ["O", 0.4785, 0.9478, 0.6323], ["O", 0.4972, 0.7299, 0.5667], ["N", 0.2793, 0.4175, 0.9548], ["N", 0.8917, 0.6849, 0.7202], ["O", 0.8873, 0.9094, 0.8136], ["Lu", 0.356, 0.2719, 0.7167], ["O", 0.9881, 0.7609, 0.9541], ["N", 0.1048, 0.0936, 0.4486], ["B", 0.1656, 0.1053, 0.4872], ["B", 0.1031, 0.0204, 0.9554], ["N", 0.6282, 0.1904, 0.6287], ["Lu", 0.6634, 0.4833, 0.712], ["B", 0.9564, 0.6439, 0.5631], ["Lu", 0.8373, 0.2269, 0.6351], ["N", 0.0018, 0.9835, 0.9319], ["B", 0.265, 0.5955, 0.8565], ["O", 0.6104, 0.5886, 0.6046], ["O", 0.7099, 0.8564, 0.6289], ["Lu", 0.8795, 0.021, 0.8737], ["O", 0.165, 0.5255, 0.8647], ["O", 0.5678, 0.1926, 0.8507], ["N", 0.5746, 0.7407, 0.9591], ["N", 0.4076, 0.3034, 0.7884], ["O", 0.0768, 0.6802, 0.5653], ["N", 0.6689, 0.6264, 0.5323], ["Lu", 0.1239, 0.5472, 0.6203], ["N", 0.7318, 0.7307, 0.478], ["B", 0.2095, 0.9935, 0.5588], ["O", 0.4358, 0.1059, 0.6975], ["B", 0.5732, 0.0917, 0.8761], ["O", 0.4102, 0.8788, 0.9839], ["O", 0.5394, 0.606, 0.4675], ["O", 0.941, 0.4568, 0.4771], ["N", 0.3463, 0.446, 0.4724], ["O", 0.2141, 0.8718, 0.76], ["O", 0.9108, 0.5829, 0.8307], ["O", 0.0342, 0.7814, 0.7856], ["B", 0.1465, 0.7823, 0.5861], ["O", 0.1624, 0.231, 0.8506], ["O", 0.9288, 0.5379, 0.5794], ["B", 0.8193, 0.9074, 0.6197], ["O", 0.1835, 0.3899, 0.5277], ["O", 0.4458, 0.7579, 0.7568], ["Lu", 0.1243, 0.2405, 0.5753], ["B", 0.9658, 0.5829, 0.7089], ["O", 0.1054, 0.0977, 0.9906], ["O", 0.9557, 0.1691, 0.8457], ["N", 0.7453, 0.5836, 0.9477], ["O", 0.9221, 0.8543, 0.6066], ["O", 0.5571, 0.3349, 0.7341], ["O", 0.3754, 0.587, 0.8727], ["B", 0.5878, 0.6485, 0.5667], ["B", 0.2042, 0.9673, 0.7897], ["O", 0.705, 0.3319, 0.5036], ["O", 0.0907, 0.3269, 0.703], ["B", 0.6729, 0.4785, 0.6084], ["O", 0.7153, 0.4417, 0.6451], ["N", 0.5731, 0.8671, 0.7078], ["O", 0.7061, 0.7294, 0.8974], ["B", 0.8184, 0.2368, 0.7238], ["B", 0.5334, 0.3242, 0.7761], ["O", 0.3436, 0.2955, 0.8986], ["N", 0.9278, 0.8911, 0.4581], ["N", 0.1704, 0.7626, 0.6281], ["Lu", 0.3483, 0.1826, 0.844], ["O", 0.9327, 0.2629, 0.5709], ["Lu", 0.3836, 0.9342, 0.7215], ["B", 0.25, 0.8175, 0.657], ["B", 0.6675, 0.6789, 0.9392], ["Lu", 0.3421, 0.6029, 0.7252], ["O", 0.7688, 0.1528, 0.6992], ["O", 0.825, 0.2551, 0.7642], ["O", 0.9718, 0.8945, 0.6999], ["O", 0.1214, 0.3549, 0.6279], ["O", 0.026, 0.1734, 0.6505], ["O", 0.694, 0.4084, 0.5715], ["B", 0.9435, 0.3796, 0.9477], ["O", 0.1622, 0.6686, 0.7422], ["O", 0.6742, 0.0317, 0.889], ["O", 0.7421, 0.3229, 0.8635], ["B", 0.5381, 0.7588, 0.7257], ["B", 0.6279, 0.3502, 0.5382], ["Lu", 0.0391, 0.9776, 0.6421], ["O", 0.7455, 0.5326, 0.7667], ["O", 0.8596, 0.3834, 0.9798], ["B", 0.6331, 0.6519, 0.4885], ["Lu", 0.64, 0.0242, 0.6688], ["N", 0.461, 0.3574, 0.6201], ["O", 0.9791, 0.484, 0.7384], ["B", 0.3681, 0.3395, 0.9381], ["O", 0.6557, 0.719, 0.8247], ["O", 0.0966, 0.9734, 0.8109], ["Lu", 0.3737, 0.8358, 0.5255], ["N", 0.0979, 0.6404, 0.4565], ["B", 0.0025, 0.8931, 0.8041], ["O", 0.8896, 0.7089, 0.5334], ["B", 0.3817, 0.4468, 0.6412], ["Lu", 0.1518, 0.3673, 0.9044], ["Lu", 0.8901, 0.6298, 0.8994], ["O", 0.3816, 0.4466, 0.6849], ["O", 0.2671, 0.1817, 0.482], ["O", 0.8318, 0.0295, 0.6314], ["O", 0.2504, 0.4453, 0.7658], ["O", 0.2378, 0.9388, 0.6692], ["Lu", 0.5381, 0.7734, 0.6425], ["O", 0.3417, 0.0081, 0.5523], ["Lu", 0.4494, 0.6825, 0.8218], ["B", 0.9804, 0.8596, 0.9254], ["O", 0.022, 0.3569, 0.8168], ["B", 0.4325, 0.3082, 0.5773], ["O", 0.2489, 0.8104, 0.4758], ["O", 0.8755, 0.3358, 0.6972], ["O", 0.4589, 0.0521, 0.8855], ["O", 0.1378, 0.6141, 0.987], ["B", 0.3625, 0.425, 0.7829], ["N", 0.5829, 0.1382, 0.4635], ["O", 0.2999, 0.0399, 0.7918], ["O", 0.2489, 0.6699, 0.8208], ["B", 0.7741, 0.6947, 0.5182], ["O", 0.4713, 0.2965, 0.9583], ["O", 0.2357, 0.2095, 0.6682], ["N", 0.0189, 0.2761, 0.9476], ["O", 0.9717, 0.469, 0.9197], ["B", 0.0452, 0.2462, 0.8361], ["O", 0.017, 0.5654, 0.672], ["O", 0.9318, 0.8232, 0.8883], ["B", 0.2631, 0.4204, 0.5005], ["B", 0.14, 0.7712, 0.7622], ["O", 0.4392, 0.5237, 0.7811], ["N", 0.5098, 0.3112, 0.5418], ["Lu", 0.3462, 0.0831, 0.6313], ["Lu", 0.4332, 0.1442, 0.5148], ["O", 0.5532, 0.6447, 0.7051], ["B", 0.1179, 0.2634, 0.6626], ["Lu", 0.5347, 0.9179, 0.9274], ["O", 0.1717, 0.0534, 0.5967], ["O", 0.3358, 0.231, 0.5752], ["B", 0.5525, 0.2779, 0.6305], ["B", 0.9866, 0.3791, 0.7124], ["O", 0.3148, 0.5231, 0.6192], ["Lu", 0.0995, 0.5341, 0.8003], ["O", 0.4643, 0.9508, 0.4817]]}, "definitions": "The barrier for holes is the channel's valence edge less the insulator's, and that for electrons is the insulator's conduction edge less the channel's. By our own rule, the glass's valence edge passes over one filled level for every 20 anions, which in oxides usually puts it 0.2 to 0.7 eV under the highest, and with nitrogen can put it further. Its conduction edge passes over up to as many empty levels that are spread over fewer than ten atoms.", "notes_on_the_results": {"why_null": "Most of this design's stacks have no gap, so charge can cross their interfaces and pin the line-up. The mean barriers are left null, as are those of each stack with no gap."}, "run_times": ["r²SCAN and HSE06 on the channel's crystal in our DFT code (8 atoms): 40 s on 16 vCPUs (AMD EPYC).", "melt, quench and vibrations of the glass with PET-MAD, 6 runs (118 atoms): 3,430 to 3,648 s each on 4 vCPUs (AMD EPYC).", "r²SCAN relaxation of the glass in our DFT code, 6 runs (118 atoms): 251 to 971 s each on 16 vCPUs (AMD EPYC, Intel Xeon).", "levels of the glass in our DFT code, once with HSE06 and twice with dielectric-dependent PBE0, 6 runs (118 atoms): 311 to 1,486 s each on 16 vCPUs (AMD EPYC, Intel Xeon).", "melt and quench of the insulator on the channel with PET-MAD, 10 runs (244 atoms): 1,081 to 1,973 s each on 16 vCPUs (AMD EPYC, Intel Xeon).", "r²SCAN relaxation of the stack in our DFT code, 10 runs (244 atoms): 252 to 911 s each on 16 vCPUs (AMD EPYC, Intel Xeon)."]}